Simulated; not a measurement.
{"formula": "Ba2MnSnTe5", "space_group": "Cmc2_1", "property": "orbital make-up of the electronic states", "method": {"name": "r²SCAN+rVV10, with Löwdin's projections of the states", "program": "our DFT code", "known_error": "In our tests on 61 crystals, our DFT code and VASP agreed within 0.05 eV on a centre and 1 point on a share nine times in ten, but another choice of orbitals often changes a share by 10 to 60% of itself, and typically moves a centre by 0.1 eV, or by 0.3 for an early metal's d and 0.7 for a metal's p."}, "notes": ["Our DFT code projects the states on free atoms' orbitals, made orthogonal by Löwdin's method, and our own script averages over energy, so counts and shares are approximate.", "A shell's centre is the mean energy of the middle 80% of its filled states, over all its element's atoms, and its marks are the means around their 10% and 90% points. Its count includes its share of the bonds, so a formally empty shell has one too.", "Energies are from the Fermi level, and states are counted down to −12 eV, or −17 for Ba 5p, Sn 5s, Sn 5p, Te 5s and Te 5p. A shell may have gaps between its marks, so its centre is a mean and needn't be a level. Weight in a distant band can pull a mark far out, and the centre too.", "Densities of states are of both spins, and are converged to about 5%, except beside narrow peaks and in dips. Those at the Fermi level are averaged over about 0.1 eV, so beside a steep edge they take in its tail.", "The rest of the states lies in shells that aren't named, such as most elements' outer s, or in no orbital, as between the atoms. Most metals' empty p shells aren't projected on, so their neighbours' counts and shares take in part of that weight.", "The empty d shell of Ba is projected on for the shares, and not for the counts.", "The d shell of Ba is wide enough to take in part of the neighbours' states, so its weight at the Fermi level can be too high.", "These states are calculated without spin–orbit coupling, which would split Ba 5p, Sn 5p and Te 5p.", "The remaining notes are on the crystal's structure and ground state.", "r²SCAN+rVV10 can give a metal moments that are too large, or that the real one lacks, and can choose the wrong order."], "caution": "Some of these results are doubtful; see the notes after them.", "structure": {"cell": {"a": 4.428, "b": 21.179, "c": 13.589}, "sites": [["Ba", "4a", 0, 0.1259, 0], ["Ba", "4a", 0, 0.1276, 0.3794], ["Mn", "4a", 0, 0.2284, 0.7256], ["Sn", "4a", 0, 0.432, 0.1403], ["Te", "4a", 0, 0.0353, 0.7599], ["Te", "4a", 0, 0.2911, 0.3534], ["Te", "4a", 0, 0.3096, 0.0728], ["Te", "4a", 0, 0.3545, 0.6908], ["Te", "4a", 0, 0.4958, 0.964]], "relaxed_in": "r²SCAN+rVV10", "starting_structure": "a calculated one from the Alexandria database"}, "values": {"filled_shells": {"Ba 5p": {"electrons_per_atom": 6.0, "centre_eV": -13.11, "lower_mark_eV": -13.3, "upper_mark_eV": -12.5}, "Mn 3d": {"electrons_per_atom": 5.4, "centre_eV": -3.04, "lower_mark_eV": -3.5, "upper_mark_eV": -1.2}, "Sn 5s": {"electrons_per_atom": 1.4, "centre_eV": -8.15, "lower_mark_eV": -12.0, "upper_mark_eV": -5.2}, "Sn 5p": {"electrons_per_atom": 2.3, "centre_eV": null, "lower_mark_eV": null, "upper_mark_eV": -2.0}, "Te 5s": {"electrons_per_atom": 1.8, "centre_eV": -10.56, "lower_mark_eV": -12.0, "upper_mark_eV": -8.0}, "Te 5p": {"electrons_per_atom": 4.9, "centre_eV": -1.99, "lower_mark_eV": -4.1, "upper_mark_eV": -0.6}}, "states_at_the_fermi_level_per_eV_per_atom": 0.075, "mean_states_per_eV_per_atom_in_ranges_from_the_fermi_level": {"−1.5 to 0 eV": 0.85, "−0.3 to 0 eV": 0.39, "0 to 0.3 eV": 0.028, "0 to 1.5 eV": 0.13}, "shares_at_the_fermi_level_percent": {"Te 5p": 76, "Mn 3d": 11, "Ba 5d": 6, "Sn 5s": 2, "Te 5s": 1, "Sn 5p": 1, "the rest": 3}, "states_at_the_fermi_level_per_eV_per_atom_of_its_element": {"Ba 5d": 0.021, "Mn 3d": 0.075, "Sn 5s": 0.011, "Sn 5p": 0.007, "Te 5s": 0.002, "Te 5p": 0.1}}, "ground_state": {"method": "r²SCAN+rVV10", "program": "our DFT code", "energy_above_hull_meV_per_atom": 52, "magnetic_order": "antiferromagnetic", "kind_of_order_is_decided_in_this_method": false}, "notes_on_the_results": {"notes": ["Part of Sn 5p lies far down, among the s bands, which pull its lower mark down to −11.1 eV, and can pull its centre too, which comes out at −4.62 eV, so neither is given as a value.", "Averaged over about 0.1 eV, the curve that gives the ranges' means has 0.207 at its own Fermi level, so the figures at the Fermi level depend much on how the states are smeared and sampled.", "Within 1.5 eV of the Fermi level the density of states, per eV and atom and averaged over about 0.1 eV, is highest (1.45) at −1.25 eV. It stays above half of that from −2.28 to −0.78 eV, which reaches beyond those 1.5 eV. Within 1.5 eV of the Fermi level it is lowest (0.034) at +0.15 eV.", "The remaining notes are on the crystal's structure and ground state.", "The magnetic order is undecided, since the lowest states are too close to rank with confidence.", "The ground state's bands, in r²SCAN+rVV10, touch or overlap only slightly, and that functional can close a real gap."]}, "run_times": {"this_property": ["Our DFT code, r²SCAN+rVV10 single point with density of states, 2 runs (36 atoms, 48 k-points, 280-point k-mesh for the density of states, spin-polarised): 33 to 60 min each on 16 vCPUs (Intel Xeon).", "Of these, the runs added for the analysis of the shells (methods run: r²SCAN+rVV10) used 16 vCPU-hours.", "Of these, the runs added for the analysis of the Fermi level (methods run: r²SCAN+rVV10) used 8.9 vCPU-hours.", "A calculation may also rest on runs that weren't added for it."]}}